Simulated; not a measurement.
{"formula": "Fe5Ni6Ge", "space_group": "Immm", "property": "magnetic ground state among collinear orders", "method": {"name": "r²SCAN", "program": "dft", "known_error": "On metals of V to Ni other than oxides and halides in our tests, it told rightly whether a magnet has a net moment or is an antiferromagnet in 82 of 96, made strong magnets' net moments 14% too large on average, and gave moments to 13 of 22 that have no magnetic order. Its competing phases and elements may have used any of our builds. Put on one zero, their energies agreed within 0.13 meV per atom in nine of ten, but about one magnetic run in fifty ended in another state."}, "notes": ["The moments are spins alone, and a site's is that within a sphere whose radius is about 0.4 of its atom's shortest bond.", "A label such as Fe1 counts that element's sites, in the structure's order.", "Moments that are too large can reverse the polarisation's sign, as they do in iron.", "r²SCAN puts the magnetic metals Cr, Fe and Co too low in energy beside many of their compounds, so one that has been made can seem unstable, most of all where that element is among its competing phases.", "In our tests r²SCAN made most magnetic metals' net moments too large, a few by over half. A weak moment can be several times too large, and even a large one may not be real."], "caution": "Some of these results are doubtful; see the notes after them.", "structure": {"cell": {"a": 3.596, "b": 7.012, "c": 10.794}, "sites": [["Fe", "2a", 0, 0, 0], ["Fe", "4i", 0, 0, 0.3227], ["Fe", "4j", 0.5, 0, 0.1608], ["Ni", "4h", 0, 0.2424, 0.5], ["Ni", "8l", 0, 0.2536, 0.1674], ["Ge", "2d", 0.5, 0, 0.5]], "relaxed_in": "r²SCAN", "starting_structure": "a calculated one from the Alexandria database"}, "values": {"magnetic_order": "ferromagnetic", "kind_of_order_is_decided_in_this_method": true, "net_moment_μB_per_formula_unit": 18.04, "magnetisation_T": 1.54, "site_moments_μB": {"Fe1": 3.03, "Fe2": 2.97, "Fe3": 2.93, "Ni1": 0.62, "Ni2": 0.72, "Ge": -0.03}, "spin_polarisation_at_fermi_level_percent": -42, "list_of_orders": [{"order": "parallel spins", "energy_meV_per_magnetic_atom": 0}, {"order": "spins opposed in none of the Fe1–Fe3 pairs at 2.50 Å, none of the Fe2–Fe3 pairs at 2.51 Å and half at 3.51 Å", "energy_meV_per_magnetic_atom": 45}, {"order": "spins opposed in 1/4 of the Fe1–Fe3 pairs at 2.50 Å, 1/4 of the Fe2–Fe3 pairs at 2.51 Å and none at 3.51 Å", "energy_meV_per_magnetic_atom": 75}, {"order": "spins opposed in all of the Fe1–Fe3 pairs at 2.50 Å, none of the Fe2–Fe3 pairs at 2.51 Å and none at 3.51 Å", "energy_meV_per_magnetic_atom": 116}]}, "ground_state": {"method": "r²SCAN", "program": "dft", "energy_above_hull_meV_per_atom": 21}, "notes_on_the_results": {"notes": ["By their coarse meshes of k-points, the list's energies can be several meV off.", "The polarisation is averaged over about 0.1 eV, and is negative since it favours the minority spin.", "This is the lowest state found from 25 collinear starts. The list's distances and energies, per Fe or Ni atom, are from rougher runs with fewer k-points, on the structure relaxed from parallel spins. With the two compared states relaxed and with the full k-points, the best other state lies 45 meV per Fe or Ni atom higher. The list leaves out further states, from +91 up."]}}